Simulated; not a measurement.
{"formula": "CaTi2O4", "space_group": "Pnma", "property": "magnetic ordering temperature, exchange couplings and magnons", "method": {"name": "r²SCAN linear response, with a classical Monte Carlo", "program": "The DFT code and UppASD 6.0.2"}, "notes": ["The spins are turned slightly, with all the electrons free to relax, and the energy is mapped on E = −Σ J e·e over pairs of unit vectors, so a positive J favours parallel spins.", "The magnons are from linear spin-wave theory without anisotropy.", "The response leaves out the U with which the crystal was relaxed.", "The Curie–Weiss temperature is much rougher than an ordering temperature, and can have the wrong sign where couplings compete.", "A coupling's neighbours are the number of such pairs that an atom of its first site has, on average.", "With the same couplings, quantum spins S would have mean-field and Curie–Weiss temperatures (S + 1)/S times as large as these classical ones.", "An element's sites are numbered as they come in the structure.", "The remaining notes are on the crystal's structure and ground state.", "r²SCAN+U can choose the wrong magnetic order, or give one to a crystal that really has none.", "A U can give moments to a compound with one d electron that really has none, as it does the metal SrVO₃, and VO₂, whose ions really pair."], "caution": "Some of these results are doubtful; see the notes after them.", "values": {"neel_temperature_K": null, "mean_field_temperature_K": 356, "curie_weiss_temperature_K": -182, "model_keeps_the_order": true, "magnon_bandwidth_meV": 246, "fastest_magnon_speed_km_per_s": 78, "slowest_magnon_speed_km_per_s": 6.3, "mean_spins_with_what_they_induce_μB": {"Ti1": 0.82, "Ti2": 0.81}, "chief_couplings": [{"pair": "Ti1–Ti1", "distance_Å": 3.08, "neighbours": 2, "spins": "opposed", "J_meV": -43.4}, {"pair": "Ti1–Ti1", "distance_Å": 3.14, "neighbours": 2, "spins": "half opposed", "J_meV": 2.7}, {"pair": "Ti1–Ti1", "distance_Å": 6.17, "neighbours": 2, "spins": "parallel", "J_meV": 2.4}, {"pair": "Ti2–Ti2", "distance_Å": 3.08, "neighbours": 2, "spins": "opposed", "J_meV": -27.2}, {"pair": "Ti2–Ti2", "distance_Å": 3.15, "neighbours": 1, "spins": "parallel", "J_meV": 2.3}, {"pair": "Ti2–Ti2", "distance_Å": 3.15, "neighbours": 1, "spins": "opposed", "J_meV": -0.3}, {"pair": "Ti1–Ti2", "distance_Å": 3.61, "neighbours": 2, "spins": "half opposed", "J_meV": 1.5}, {"pair": "Ti1–Ti2", "distance_Å": 3.69, "neighbours": 2, "spins": "half opposed", "J_meV": 3.8}]}, "structure": {"cell": {"a": 9.303, "b": 3.085, "c": 10.815}, "sites": [["Ca", "4c", 0.2444, 0.25, 0.1518], ["Ti", "4c", 0.0684, 0.25, 0.3883], ["Ti", "4c", 0.0812, 0.25, 0.8942], ["O", "4c", 0.0855, 0.25, 0.5693], ["O", "4c", 0.2854, 0.25, 0.8329], ["O", "4c", 0.385, 0.25, 0.5279], ["O", "4c", 0.4807, 0.25, 0.278]], "relaxed_in": "r²SCAN+U (U = 1.4 eV on Ti)", "starting_structure": "a calculated one from the Alexandria database"}, "ground_state": {"method": "r²SCAN+U", "program": "dft", "energy_above_hull_meV_per_atom": 15, "magnetic_order": "antiferromagnetic"}, "notes_on_the_results": {"notes": ["In this calculation it is an insulator, with a gap of 0.29 eV. That is judged on a k-mesh, between whose points so narrow a gap may close.", "All of one atom's couplings add up to: Ti1 +94.1, Ti2 +62.0 meV. In such a sum each counts as positive where it favours this order. The model fades them out between 7 and 14 Å, and each sum is of the faded ones, though the chief couplings are given whole. Pairs that the crystal's symmetry relates have different couplings in this order, which no Heisenberg model on a rigid lattice would give. The couplings are therefore averaged for all but the magnons, and then add up to: Ti1 +93.5, Ti2 +58.0 meV. In the model, parallel spins lie 61 meV per spin above this order, with the structure held.", "This order isn't quite stable in the model, but cooling it in UppASD finds nothing that is lower by a thousandth of its energy.", "In a classical Monte Carlo (UppASD) it orders at 38 K, against 356 K in mean field. Its couplings of over a twentieth of the strongest join the spins only into chains. The Monte Carlo's figure then rests on what little holds the order together, and on the shape of the sample that was simulated, so it isn't given as a value. Whether and where the real crystal orders would also depend on quantum fluctuations and on the anisotropy, which is left out.", "The response is on a k-mesh of 54 points, with a smearing of 0.05 eV.", "The remaining notes are on the crystal's structure and ground state.", "The crystal lies 15 meV per atom above another structure of this formula, a measured one (COD 1008153) in space group Cmcm."]}, "run_times": {"this_property": ["r²SCAN single point (56 atoms, 24 k-points, spin-polarised, light settings): 55 s on 16 vCPUs (AMD EPYC).", "r²SCAN single point with exchange couplings (56 atoms, 54 k-points, spin-polarised): 16 min on 16 vCPUs (Intel Xeon).", "UppASD, classical Heisenberg Monte Carlo temperature scan with the model's ground state and spin waves (16 spins and 2,328 couplings per cell, supercells of some thousands of spins): 14 min on 2 vCPUs (AMD EPYC).", "Together these used 4.9 vCPU-hours."]}}